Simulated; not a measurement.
{"formula": "Ti3Pt3Zn2", "space_group": "Immm", "property": "plasma frequency and Fermi velocity", "method": {"name": "r²SCAN", "program": "The DFT code and BoltzTraP2 26.3.1", "known_error": "In our tests on 28 metals, its plasma frequencies missed the measured ones by 13% in the median and were mostly too high, most of all in the magnets Fe and FeSn, at 1.7 and 2.6 times the measured."}, "notes": ["BoltzTraP2 interpolated the bands from 5330 irreducible k-points. The sums over the Fermi surface are at 300 K, without spin–orbit coupling. The plasma frequency is Drude's, unscreened. All electrons are taken to have one mean free path λ, which isn't calculated. Correlations that make electrons heavier are left out.", "These are the figures of the magnetic order that is given, and can change much with that order.", "The remaining notes are on the crystal's structure and ground state.", "r²SCAN can give a metal moments that are too large, or that the real one lacks, and can choose the wrong order."], "structure": {"cell": {"a": 3.965, "b": 3.988, "c": 15.086}, "sites": [["Ti", "2a", 0, 0, 0], ["Ti", "4j", 0.5, 0, 0.3762], ["Pt", "2c", 0.5, 0.5, 0], ["Pt", "4j", 0.5, 0, 0.132], ["Zn", "4i", 0, 0, 0.2496]], "relaxed_in": "r²SCAN", "starting_structure": "a calculated one from the Alexandria database"}, "values": {"plasma_frequency_eV": 3.49, "rms_fermi_velocity_1e5_m_per_s": 4.15, "resistivity_times_mean_free_path_1e-16_ohm_m2": 17.7, "lowest_plasma_frequency_eV": 2.26, "highest_plasma_frequency_eV": 4.0, "resistivity_times_mean_free_path_along_best_axis_1e-16_ohm_m2": 13.6, "resistivity_times_mean_free_path_along_worst_axis_1e-16_ohm_m2": 42.4}, "ground_state": {"method": "r²SCAN", "program": "dft", "energy_above_hull_meV_per_atom": 57, "magnetic_order": "antiferromagnetic"}, "notes_on_the_results": {"notes": ["The plasma frequency is 4.00 eV along a, 3.93 along b and 2.26 along c, with a root mean square of 3.49. On their own k-mesh, these sums have 0.40 states per eV and atom at the Fermi level.", "The resistivity times λ is 13.6 × 10⁻¹⁶ Ω m² along a, 13.9 along b and 42.4 along c, with a harmonic mean of 17.7."]}, "run_times": {"this_property": ["r²SCAN single point with band energies, 25 runs (16 atoms, 400 k-points, spin-polarised): from 44 s (bands at 86 k-points) to 2.1 min (bands at 320 k-points) on 16 vCPUs, summing to 32 min.", "BoltzTraP2, band interpolation and Boltzmann transport, 4 runs (16 atoms, 18 bands): from 5 s (86 irreducible k-points) to 23 s (1,897 irreducible k-points) on 4 vCPUs (AMD EPYC), summing to 42 s.", "BoltzTraP2, band interpolation and Boltzmann transport (16 atoms, 18 bands, 5,330 irreducible k-points): 78 s on 32 vCPUs (AMD EPYC).", "Together these used 9.2 vCPU-hours."]}}